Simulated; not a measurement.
{"material": "amorphous SiO₂/largely crystalline HfO₂ with an oxide layer of 75% Nb and 25% Li", "family": "dipole layers between amorphous silica and largely crystalline hafnia", "design": {"dopant": "Li", "codopant": "Nb", "share": 75}, "added_cations_1e14_per_cm2": {"Li": 1.81, "Nb": 5.44}, "method": "Learned potentials made this structure. NEP89 quenched the two films, and PET-MAD relaxed them, and then, with every mass set to 25 u, melted the middle of the stack at 5000 K, held it at 3200 K for 4.5 ps, cooled it to 1400 K in 9 ps and then to 100 K, and relaxed it. r²SCAN at 500 eV (PAW, Γ point, dipole correction) then relaxed it for up to 12 steps, towards 0.12 eV/Å. Atoms tagged 0 stayed where the potentials put them, and those tagged 2 moved as one body. The undoped stacks' and crystalline oxides' values were calculated beforehand in the DFT code, with the same PAW files. A threshold shift is the vacuum step of a blank, which is the same stack with a layer of HfO₂, less this stack's.", "check_against_measurements": "This method missed its check: for six elements, differences between mean shifts were 0.32 V off, where 0.25 was allowed and predicting no change gives 0.44. That supports a large change's direction, and not its size. The other quantities are unchecked. No measured shift was compared for Li. No measured shift was compared for Nb.", "limits": "There is no silicon channel, gate metal or fixed charge, and the layer was put at the interface by hand. The potentials have no explicit long-range electrostatics. PET-MAD's energies favour large dipoles more than r²SCAN's do, so it probably exaggerates differences between layers. The slab's free faces can set its gap. The melt's height is fixed by an assumed volume for each oxide, which the added thickness mostly repeats.", "note": "This is one small glass. Its step scatters from glass to glass by 0.6 to 1.2 V, depending on the layer, so only the mean of many is a prediction. A state's shares are as the DFT code divides it among the atoms, and another division would give other shares.", "zero_of_the_shifts": "The blank only adds HfO₂ to HfO₂, which should shift nothing, yet its vacuum step lies 0.26 ± 0.05 V from that of the stack with no layer, for an unknown cause. So the zero of these shifts is unsure by about that much, and those from the blank were mostly more negative than the measured ones.", "threshold_shift_of_all_cells_V": {"mean": -0.38, "standard_error": 0.066, "cells": 128, "mean_from_the_stack_with_no_layer": -0.116}, "r2SCAN": {"vacuum_step_hafnia_less_silica_eV": -0.055, "slab_gap_eV": 3.071, "highest_filled_state_shares": {"O": 0.95, "Si": 0.0, "Hf": 0.05, "Li": 0.0, "Nb": 0.0}, "lowest_empty_state_shares": {"O": 0.33, "Si": 0.02, "Hf": 0.01, "Li": 0.0, "Nb": 0.64}, "threshold_shift_V": -1.373, "largest_force_left_eV_per_angstrom": 0.292, "dopants": {"Li": {"effective_coordination_number": 3.25, "oxygen_bond_angstrom": 1.888, "share_of_its_oxygens_on_Si": 0.57, "share_of_its_oxygens_on_Hf": 0.43}, "Nb": {"effective_coordination_number": 4.52, "oxygen_bond_angstrom": 1.909, "share_of_its_oxygens_on_Si": 0.38, "share_of_its_oxygens_on_Hf": 0.58}}, "Si_O_Si_bridges": 43, "oxygens_on_one_Si": 11, "O_O_bonds": 0}, "structure_from_the_learned_potentials": {"cell_angstrom": [10.5, 10.5, 29.0], "elements": "O Si Si Si O O O Si O O O Si Si O Si O Si Si Si O Si O O Si O O O Si Si O O O O O Si O O Si O O Si O O O O Si O O Si O O O O Si O Si O O O Si Si O O Si O O O O O O O O O O O O O O O Hf O O O Hf O O O Hf O O Hf O Hf O O O O Hf O O O Hf O O Hf O O Hf Hf Hf O O O Hf O Hf O O O O O Hf Hf Hf Hf O O O Hf Hf O O Hf O O O Hf Hf Hf O Hf O O O Li O O Nb O Nb O Nb O Nb O Li O O O O Nb O O O O O O Nb", "tags": "001111000001101110010001101001100011101001111100110101001111100011011110122121111112121212212111211222211221211221212212121221111222122211212221111111111111111111111111", "positions_angstrom": [[3.377, 3.662, 5.8], [4.443, 4.417, 6.784], [6.96, 6.362, 8.976], [3.697, 1.295, 11.864], [9.692, 4.437, 19.409], [8.695, 4.87, 11.564], [4.053, 10.207, 8.249], [3.452, 9.07, 7.246], [10.32, 10.194, 5.614], [0.429, 7.787, 6.897], [9.6, 4.135, 7.112], [1.829, 9.798, 12.961], [5.225, 0.216, 9.241], [0.727, 4.237, 5.157], [5.046, 3.238, 14.002], [4.391, 0.807, 10.499], [0.825, 7.35, 11.278], [1.226, 7.245, 8.246], [0.24, 4.218, 8.23], [4.888, 8.246, 18.399], [5.361, 7.169, 6.729], [0.87, 9.965, 8.069], [9.397, 2.346, 5.123], [8.435, 6.486, 11.54], [0.718, 1.247, 9.936], [4.699, 8.564, 6.342], [7.319, 1.163, 10.999], [9.644, 3.925, 5.525], [10.428, 0.563, 8.744], [1.593, 8.521, 12.044], [9.046, 10.412, 9.389], [4.219, 6.012, 6.662], [7.773, 5.666, 7.756], [6.551, 6.678, 5.737], [0.759, 1.588, 11.527], [5.595, 3.128, 10.496], [8.162, 3.131, 9.701], [0.819, 9.331, 6.569], [4.558, 2.129, 12.907], [2.749, 7.837, 8.084], [1.814, 3.294, 6.003], [8.031, 6.931, 10.017], [2.306, 2.174, 11.527], [0.667, 0.381, 12.569], [4.858, 4.668, 13.191], [2.222, 3.17, 15.129], [6.019, 4.172, 6.392], [0.948, 5.666, 8.342], [7.78, 10.2, 10.42], [6.143, 1.468, 8.655], [9.992, 1.498, 7.491], [9.852, 7.17, 11.879], [1.41, 1.772, 5.593], [4.773, 4.34, 9.818], [2.364, 9.515, 6.118], [7.235, 5.285, 6.247], [2.421, 1.512, 15.095], [0.044, 3.896, 9.78], [0.725, 7.737, 9.708], [9.28, 3.611, 10.786], [6.812, 2.261, 9.93], [4.112, 3.984, 8.309], [5.928, 7.349, 8.257], [10.37, 1.303, 5.909], [5.935, 5.433, 9.779], [10.006, 2.585, 11.817], [1.483, 3.366, 7.601], [8.15, 9.359, 11.716], [6.394, 9.655, 9.689], [9.3, 9.03, 14.326], [3.548, 4.674, 10.784], [8.346, 4.826, 5.13], [9.763, 7.056, 17.898], [3.307, 5.3, 22.059], [10.306, 0.049, 22.056], [10.282, 1.774, 17.974], [6.806, 7.827, 21.869], [7.142, 7.043, 17.919], [7.341, 7.626, 15.237], [3.263, 7.261, 19.371], [9.97, 9.835, 17.085], [1.489, 1.06, 20.122], [3.258, 10.43, 12.576], [10.307, 3.826, 23.445], [7.267, 1.669, 17.737], [8.555, 2.532, 23.816], [7.097, 9.733, 19.52], [1.556, 1.163, 22.339], [2.11, 4.137, 16.488], [5.056, 7.785, 23.824], [3.307, 3.824, 23.442], [2.693, 6.806, 17.206], [5.058, 1.162, 22.339], [6.636, 10.12, 14.111], [1.502, 6.46, 20.249], [2.724, 0.93, 17.806], [3.305, 2.573, 21.856], [5.723, 7.773, 16.545], [5.058, 1.537, 20.181], [1.56, 4.972, 23.876], [3.306, 0.046, 22.053], [8.556, 6.418, 22.356], [1.556, 2.532, 23.81], [3.964, 3.431, 15.236], [0.078, 2.795, 19.804], [8.557, 10.229, 23.873], [10.307, 5.302, 22.063], [6.616, 7.884, 19.71], [10.306, 9.082, 23.452], [9.134, 8.226, 16.237], [5.075, 6.698, 20.338], [5.056, 2.531, 23.811], [10.299, 2.577, 21.858], [8.405, 5.444, 18.361], [5.057, 4.971, 23.874], [10.436, 7.648, 19.754], [10.298, 7.829, 21.87], [8.554, 7.786, 23.831], [9.895, 9.597, 19.533], [6.805, 2.575, 21.856], [7.44, 9.636, 16.783], [8.556, 1.165, 22.342], [8.436, 0.064, 18.383], [5.059, 6.414, 22.352], [6.808, 3.824, 23.444], [8.563, 1.588, 20.086], [1.783, 8.71, 19.346], [6.874, 4.33, 19.175], [1.056, 10.279, 18.405], [3.307, 9.08, 23.448], [6.808, 5.3, 22.061], [1.558, 10.227, 23.87], [6.782, 0.942, 15.659], [5.055, 10.227, 23.871], [1.554, 7.786, 23.823], [8.558, 4.973, 23.877], [6.762, 2.414, 19.558], [3.227, 2.116, 19.416], [6.807, 9.08, 23.45], [1.862, 3.506, 19.46], [1.557, 6.415, 22.353], [6.807, 0.047, 22.056], [3.304, 7.825, 21.868], [8.471, 6.801, 20.176], [2.155, 3.61, 10.079], [1.653, 6.009, 11.628], [2.015, 9.279, 16.885], [3.066, 5.285, 12.756], [1.973, 9.441, 14.511], [2.181, 7.654, 15.628], [7.377, 6.978, 12.627], [3.222, 0.055, 16.011], [4.475, 3.15, 18.079], [3.82, 4.686, 17.167], [2.918, 6.612, 14.08], [5.236, 4.976, 19.71], [4.907, 0.693, 16.291], [8.794, 4.302, 16.708], [5.088, 5.857, 16.396], [8.739, 1.509, 15.449], [9.704, 2.728, 16.344], [4.167, 8.745, 15.638], [0.404, 7.335, 15.513], [6.38, 2.676, 14.665], [0.502, 3.019, 15.109], [2.166, 3.948, 13.608], [3.663, 5.348, 18.89], [7.721, 8.728, 13.514]]}, "structure_after_r2SCAN": {"cell_angstrom": [10.5, 10.5, 29.0], "elements": "O Si Si Si O O O Si O O O Si Si O Si O Si Si Si O Si O O Si O O O Si Si O O O O O Si O O Si O O Si O O O O Si O O Si O O O O Si O Si O O O Si Si O O Si O O O O O O O O O O O O O O O Hf O O O Hf O O O Hf O O Hf O Hf O O O O Hf O O O Hf O O Hf O O Hf Hf Hf O O O Hf O Hf O O O O O Hf Hf Hf Hf O O O Hf Hf O O Hf O O O Hf Hf Hf O Hf O O O Li O O Nb O Nb O Nb O Nb O Li O O O O Nb O O O O O O Nb", "tags": "001111000001101110010001101001100011101001111100110101001111100011011110122121111112121212212111211222211221211221212212121221111222122211212221111111111111111111111111", "positions_angstrom": [[3.377, 3.662, 5.8], [4.443, 4.417, 6.784], [6.95, 6.345, 8.971], [3.697, 1.233, 11.899], [9.637, 4.348, 19.4], [8.637, 4.847, 11.597], [4.053, 10.207, 8.249], [3.452, 9.07, 7.246], [10.32, 10.194, 5.614], [0.429, 7.787, 6.897], [9.6, 4.135, 7.112], [1.785, 9.783, 12.969], [5.222, 0.204, 9.253], [0.727, 4.237, 5.157], [5.03, 3.16, 14.044], [4.415, 0.731, 10.547], [0.766, 7.34, 11.301], [1.226, 7.245, 8.246], [0.24, 4.218, 8.23], [4.838, 8.165, 18.405], [5.361, 7.169, 6.729], [0.87, 9.965, 8.069], [9.397, 2.346, 5.123], [8.373, 6.46, 11.552], [0.715, 1.272, 9.919], [4.699, 8.564, 6.342], [7.296, 1.14, 11.009], [9.644, 3.925, 5.525], [10.428, 0.563, 8.744], [1.542, 8.502, 12.05], [9.051, 10.407, 9.396], [4.219, 6.012, 6.662], [7.773, 5.666, 7.756], [6.551, 6.678, 5.737], [0.802, 1.611, 11.509], [5.534, 3.108, 10.532], [8.125, 3.117, 9.734], [0.819, 9.331, 6.569], [4.588, 2.044, 12.942], [2.749, 7.837, 8.084], [1.814, 3.294, 6.003], [8.014, 6.904, 10.018], [2.348, 2.13, 11.584], [0.656, 0.378, 12.532], [4.838, 4.598, 13.238], [2.181, 3.112, 15.114], [6.019, 4.172, 6.392], [0.948, 5.666, 8.342], [7.778, 10.185, 10.422], [6.112, 1.48, 8.679], [9.992, 1.498, 7.491], [9.789, 7.152, 11.891], [1.41, 1.772, 5.593], [4.75, 4.322, 9.819], [2.364, 9.515, 6.118], [7.235, 5.285, 6.247], [2.374, 1.458, 15.072], [-0.024, 3.994, 9.781], [0.704, 7.706, 9.712], [9.249, 3.609, 10.805], [6.77, 2.253, 9.969], [4.112, 3.984, 8.309], [5.928, 7.349, 8.257], [10.37, 1.303, 5.909], [5.958, 5.364, 9.73], [10.042, 2.607, 11.799], [1.483, 3.366, 7.601], [8.102, 9.32, 11.713], [6.413, 9.65, 9.644], [9.247, 8.997, 14.322], [3.581, 4.819, 10.784], [8.346, 4.826, 5.13], [9.686, 6.963, 17.882], [3.24, 5.185, 22.05], [10.239, -0.066, 22.046], [10.246, 1.708, 17.944], [6.739, 7.712, 21.859], [7.07, 6.922, 17.906], [7.3, 7.562, 15.221], [3.198, 7.175, 19.392], [9.888, 9.739, 17.091], [1.424, 0.962, 20.111], [3.248, 10.359, 12.6], [10.24, 3.711, 23.435], [7.196, 1.565, 17.74], [8.488, 2.417, 23.806], [7.044, 9.598, 19.522], [1.489, 1.047, 22.329], [2.056, 4.07, 16.477], [4.988, 7.669, 23.815], [3.24, 3.709, 23.432], [2.607, 6.763, 17.214], [4.991, 1.046, 22.329], [6.56, 10.058, 14.116], [1.438, 6.368, 20.234], [2.666, 0.854, 17.803], [3.238, 2.458, 21.846], [5.667, 7.71, 16.566], [4.995, 1.424, 20.173], [1.493, 4.857, 23.866], [3.239, -0.069, 22.043], [8.489, 6.303, 22.346], [1.489, 2.417, 23.8], [3.933, 3.343, 15.256], [0.016, 2.701, 19.796], [8.49, 10.114, 23.863], [10.24, 5.187, 22.054], [6.563, 7.752, 19.713], [10.238, 8.966, 23.442], [9.094, 8.143, 16.22], [5.013, 6.581, 20.326], [4.989, 2.416, 23.801], [10.232, 2.462, 21.848], [8.352, 5.328, 18.337], [4.99, 4.856, 23.865], [10.368, 7.551, 19.746], [10.23, 7.713, 21.86], [8.487, 7.67, 23.821], [9.84, 9.496, 19.52], [6.738, 2.46, 21.847], [7.347, 9.545, 16.786], [8.489, 1.05, 22.332], [8.355, -0.047, 18.399], [4.992, 6.298, 22.343], [6.741, 3.709, 23.434], [8.494, 1.477, 20.067], [1.718, 8.622, 19.342], [6.823, 4.224, 19.164], [0.993, 10.187, 18.406], [3.24, 8.965, 23.438], [6.741, 5.185, 22.051], [1.491, 10.112, 23.86], [6.734, 0.87, 15.684], [4.988, 10.112, 23.861], [1.487, 7.67, 23.813], [8.491, 4.858, 23.867], [6.693, 2.317, 19.559], [3.165, 2.026, 19.428], [6.74, 8.964, 23.441], [1.798, 3.406, 19.475], [1.49, 6.299, 22.343], [6.74, -0.068, 22.046], [3.237, 7.71, 21.858], [8.408, 6.689, 20.161], [1.824, 4.869, 10.123], [1.583, 5.975, 11.593], [1.948, 9.223, 16.876], [3.103, 5.277, 12.788], [1.9, 9.396, 14.513], [2.137, 7.612, 15.639], [7.28, 6.94, 12.606], [3.166, 0.009, 16.018], [4.417, 3.083, 18.108], [3.761, 4.608, 17.176], [2.915, 6.615, 14.048], [5.176, 4.868, 19.67], [4.846, 0.666, 16.282], [8.73, 4.196, 16.686], [4.999, 5.794, 16.386], [8.705, 1.406, 15.452], [9.673, 2.641, 16.315], [4.1, 8.695, 15.662], [0.363, 7.274, 15.5], [6.373, 2.633, 14.715], [0.459, 2.969, 15.065], [2.184, 3.943, 13.618], [3.57, 5.27, 18.887], [7.661, 8.686, 13.528]]}, "run_times": ["melt and quench of 2 cells with the learned potential PET-MAD, 64 runs (168 atoms): 2,368 to 6,025 s each on 4 vCPUs (AMD EPYC, Intel Xeon).", "r²SCAN relaxation, 128 runs (168 atoms): 86 to 1,017 s each on 16 vCPUs (AMD EPYC, Intel Xeon).", "HSE06 single point, 4 runs (168 atoms): 381 to 480 s each on 16 vCPUs (AMD EPYC)."]}